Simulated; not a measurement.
{"formula": "FePtPaO6", "space_group": "P-31c", "property": "refractive index and optical absorption", "method": {"name": "r²SCAN+U by independent particles, moved to HSE06's gap, without excitons, local fields, phonons or spin–orbit coupling", "program": "dft", "known_error": "We have no test on magnets, and in our tests on 54 other crystals with direct gaps over 1.2 eV, it missed the refractive index measured below the gap by 3% on average."}, "notes": ["The onsets share the error of HSE06's gap. In our tests on 44 magnetic insulators of 3d metals, HSE06 missed the measured gap, mostly an edge of absorption, by 0.7 eV on average, and was usually too wide.", "The remaining notes are on the crystal's structure and ground state.", "Few compounds of Pa have been made, so a missing competing phase is likelier than usual.", "In our tests on oxides, the gap in r²SCAN with a U missed measured ones by 0.5 eV on average, and was about as often too wide as too narrow.", "r²SCAN+U can choose the wrong magnetic order, or give one to a crystal that really has none."], "structure": {"cell": {"a": 5.271, "c": 8.957}, "sites": [["Fe", "2b", 0, 0, 0], ["Pt", "2c", "1/3", "2/3", 0.25], ["Pa", "2d", "2/3", "1/3", 0.25], ["O", "12i", 0.0227, 0.3382, 0.1238]], "relaxed_in": "r²SCAN+U (U = 2.5 eV on Fe)", "starting_structure": "a calculated one from the Alexandria database"}, "values": {"refractive_index_at_long_wavelengths": 2.5, "electronic_permittivity": 6.25, "refractive_index_at_589_nm": 2.67, "refractive_index_at_589_nm_by_polarisation": {"across c": 2.72, "along c": 2.56}, "birefringence_at_long_wavelengths": 0.152, "birefringence_at_589_nm": 0.154, "abbe_number": 10, "onset_of_direct_absorption_at_1_per_μm_eV": 2.95, "onset_above_band_gap_eV": 0.12, "onset_of_direct_absorption_at_10_per_μm_eV": 3.25, "direct_absorption_at_589_nm_per_μm": 0, "efficiency_of_an_ideal_solar_cell_0.5_μm_thick_by_direct_absorption_percent": 5.5}, "ground_state": {"method": "r²SCAN+U", "program": "dft", "energy_above_hull_meV_per_atom": 135, "magnetic_order": "antiferromagnetic"}, "notes_on_the_results": {"notes": ["Every transition is moved up by 1.06 eV, which makes the least direct gap 2.83 eV, as in HSE06. That is also its band gap.", "The transition across r²SCAN+U's least direct gap, at L, is weak: its Kane energy 2|p|²/m is 0.02 eV, as a mean over polarisations (0.02 across c and 0.03 along c). No transition at that point up to 3.0 eV higher has a mean Kane energy of 1 eV.", "The polarisations' onsets lie close together: their spread, from where one reaches 1 per μm to where all do, is 0.01 eV.", "Up to 10 eV, the mean ε₂, smoothed by 0.1 eV, has peaks of 7.2 at 5.2 eV, 6.9 at 5.9 eV and 6.4 at 7.3 eV.", "Sunlight (AM1.5G) offers 2.9 mA/cm² above the band gap of 2.83 eV, of which a film 500 nm thick on a mirror, with no reflection at its front, absorbs 2.4. With only the radiative loss of a perfect absorber with that gap, a film's efficiency would be 5.5%.", "In a magnet one shift for all transitions is crude, and those within an ion's own shell, which colour many such crystals, are missing. If p, d or f levels of Pt and Pa form a band edge, spin–orbit coupling mixes them, which can brighten a weak or forbidden transition, though not one that parity forbids. r²SCAN+U misplaces the f levels of Pa, so the transitions from or to them are unreliable."]}, "run_times": {"this_property": ["HSE06 single point with band energies (18 atoms, 48 k-points, bands at 2 k-points, spin-polarised): 4.2 min on 16 vCPUs (Intel Xeon).", "r²SCAN+U single point with independent-particle optics, 2 runs (18 atoms, 245 k-points, spin-polarised): 68 s (1 k-point for the optics, 69 empty bands) and 16 min (94 empty bands, k·p interpolation between the k-points) on 16 vCPUs (Intel Xeon).", "Together these used 5.7 vCPU-hours."]}}